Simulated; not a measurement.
{"formula": "Sr8AgN2", "space_group": "C2/m", "property": "electric field gradients and quadrupole couplings", "method": {"name": "r²SCAN+rVV10", "program": "dft", "known_error": "In our tests on 74 crystals, 83 quadrupole couplings of various elements lay typically 10% from the measured ones, and within 25% four times in five, though small ones can be far off."}, "notes": ["The gradients are for atoms at rest. Vzz is the tensor's principal value of largest size. A coupling is the size of eQVzz/h, for the isotope's tabulated quadrupole moment Q (Stone, IAEA, INDC(NDS)-0833, 2021). A site's number counts its element's sites in the structure's order."], "caution": "Some of these results are doubtful; see the notes after them.", "structure": {"cell": {"a": 13.43, "b": 10.428, "c": 6.85, "beta": 91.38}, "sites": [["Sr", "4i", 0.1866, 0, 0.2935], ["Sr", "4i", 0.3718, 0, 0.7455], ["Sr", "8j", 0.1219, 0.1885, 0.745], ["Ag", "2a", 0, 0, 0], ["N", "4i", 0.2038, 0, 0.6362]], "relaxed_in": "r²SCAN+rVV10", "starting_structure": "a calculated one from the Alexandria database"}, "values": {"sites": {"Sr1": {"Vzz_1e21_V_per_m2": -12.8, "asymmetry": 0.13, "isotope": "87Sr", "quadrupole_coupling_size_MHz": 94.3, "highest_NQR_line_MHz": 15.7}, "Sr2": {"Vzz_1e21_V_per_m2": -12.2, "asymmetry": 0.02, "isotope": "87Sr", "quadrupole_coupling_size_MHz": 90.2, "highest_NQR_line_MHz": 15.0}, "Sr3": {"Vzz_1e21_V_per_m2": -11.8, "asymmetry": 0.14, "isotope": "87Sr", "quadrupole_coupling_size_MHz": 87.1, "highest_NQR_line_MHz": 14.5}, "Ag": {"Vzz_1e21_V_per_m2": 7.41, "asymmetry": 0.04}, "N": {"Vzz_1e21_V_per_m2": 0.73, "asymmetry": 0.75, "Vzz_axis": "at 42° to its shortest bond (to Sr)", "isotope": "14N", "quadrupole_coupling_size_MHz": 0.361, "highest_NQR_line_MHz": 0.338}}}, "ground_state": {"method": "r²SCAN+rVV10", "program": "dft", "energy_above_hull_meV_per_atom": 137, "magnetic_order": "none"}, "notes_on_the_results": {"notes": ["By Löwdin's projections, N's p orbital along the axis of Vzz holds 1.38 electrons, and the two across it 1.41 each on average. These counts move charge from anions to cations, so they compare only between sites with like neighbours, and to about 0.03 electron. In our tests an imbalance of under 0.2 electron followed the gradient poorly.", "At Sr1, Sr2, Sr3 and Ag, a coarser mesh of k-points may change the gradient by up to a quarter, or by 0.04 × 10²¹ V/m² where it is small.", "The remaining notes are on the crystal's structure and ground state.", "The crystal's relaxation moved far from the starting structure."]}, "run_times": {"this_property": ["r²SCAN+rVV10 single point with electric field gradients, 2 runs (11 atoms): 20 s (384 k-points) and 29 s (192 k-points) on 16 vCPUs.", "r²SCAN+rVV10 single point (11 atoms, 192 k-points): 51 s on 16 vCPUs (Intel Xeon).", "Together these used 27 vCPU-minutes."]}}